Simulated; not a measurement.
{"formula": "CrSbI6", "space_group": "C2", "property": "Mössbauer parameters", "of": {"nucleus": "121Sb"}, "method": {"name": "r²SCAN+rVV10", "program": "dft", "known_error": "In our tests its isomer shifts missed 16 measured ones by 0.5 mm/s on average, and its quadrupole couplings missed 83 measured ones of various elements, three of them Sb's, by 10% in the median."}, "notes": ["The parameters are for atoms at rest. Velocities are for the γ ray of 37.13 keV. They are calculated without the U, on the structure and in the magnetic order that r²SCAN+U+rVV10 gave. The coupling is eQVzz, for the ground level's tabulated quadrupole moment Q of −543 mb (Stone, IAEA, INDC(NDS)-0833, 2021).", "The hyperfine field rests on the calculated magnetic order, leaves out its orbital and dipolar parts, and isn't given as a value. At Sb in Pd₂MnSb it was 15% too large (Phys. Rev. C 13, OSTI 7362589).", "The isomer shift is against InSb, from the density at the nucleus by a straight line that is fitted to the measured shifts of 16 sites. In our tests that line put InSb itself at +0.47 mm/s, and not at zero. How well it ranks similar crystals hasn't been tested.", "Spin–orbit coupling is left out, which can move the gradients at and beside Sb and I. In our tests it moved some heavy elements' by next to nothing, and Bi's in Bi₂Se₃ by over half.", "The gradients are those of the magnetic state, whose order, uneven filling of the orbitals or slight distortion can give a site a gradient or an asymmetry that the structure's symmetry forbids.", "The remaining notes are on the crystal's structure and ground state.", "In our tests on five chlorides and bromides, the gap in r²SCAN with a U was up to 1.5 eV too narrow.", "r²SCAN+U+rVV10 can choose the wrong magnetic order, or give one to a crystal that really has none."], "values": {"sites": {"Sb": {"isomer_shift_mm_per_s": -8.42, "quadrupole_coupling_mm_per_s": -0.23, "Vzz_1e21_V_per_m2": 0.53, "asymmetry": 0.74, "Vzz_axis": "towards a neighbouring I", "contact_hyperfine_field_T": null}}}, "structure": {"cell": {"a": 7.218, "b": 12.526, "c": 7.165, "beta": 109.21}, "sites": [["Cr", "2a", 0, 0, 0], ["Sb", "2a", 0, 0.6668, 0], ["I", "4c", 0.2331, 0.8476, 0.2478], ["I", "4c", 0.2302, -0.0014, 0.7605], ["I", "4c", 0.2312, 0.1537, 0.2445]], "relaxed_in": "r²SCAN+U+rVV10 (U = 1 eV on Cr)", "starting_structure": "a calculated one from the Open Quantum Materials Database"}, "ground_state": {"method": "r²SCAN+U+rVV10", "program": "dft", "energy_above_hull_meV_per_atom": 19, "magnetic_order": "ferromagnetic"}, "notes_on_the_results": {"notes": ["At Sb the calculation gives a contact hyperfine field of +9.1 T, counted as positive along the crystal's net spin moment.", "By Löwdin's projections, Sb's valence shell holds 1.98 s and 2.44 p electrons, of which the p orbital along the axis of Vzz holds 0.81 electrons, and the two across it 0.81 each on average. These counts move charge from anions to cations, so they compare only between sites with like neighbours, and to about 0.03 electron. In our tests an imbalance of under 0.2 electron followed the gradient poorly. In a few test crystals an s electron was worth about −19 mm/s of shift, and a p electron +1."]}, "run_times": {"this_property": ["r²SCAN+rVV10 single point (8 atoms, 36 k-points, spin-polarised): 22 s on 4 vCPUs (Intel Xeon).", "r²SCAN+rVV10 single point (8 atoms, 135 k-points, spin-polarised): 23 s on 16 vCPUs (Intel Xeon).", "r²SCAN+rVV10 single point with electric field gradients (8 atoms, 135 k-points, spin-polarised): 22 s on 16 vCPUs (AMD EPYC).", "r²SCAN+rVV10 single point (8 atoms, 135 k-points, spin-polarised): 40 s on 16 vCPUs (AMD EPYC).", "Together these used 24 vCPU-minutes."]}}